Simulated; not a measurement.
{"formula": "AuGaBr5", "space_group": "C2/c", "property": "relaxed structure and formation energy", "method": {"name": "r²SCAN+rVV10", "program": "dft", "known_error": "On layered crystals in our tests, it missed measured formation enthalpies by 0.08 eV per atom and volumes by 1.9% on average. Its competing phases and elements may have used any of our builds. Put on one zero, their energies agreed within 0.13 meV per atom in nine of ten, but about one magnetic run in fifty ended in another state."}, "notes": ["The values with spin–orbit coupling rest on a further run, with no atom moved. All the others leave it out.", "The hull is built from a list of measured and predicted phases of these elements, in the same method. Most of those were relaxed by a learned potential and then loosely by DFT, which in a few left the potential's cell as it was.", "In our tests the cohesive energies of 22 transition metals missed by 0.4 eV per atom on average, and a compound carries its elements' errors in proportion.", "A label such as Br1 counts that element's sites, in the structure's order.", "The formation energy is relative to fcc Au, α-Ga and solid Br₂.", "Our list of phases has no other structure of this formula, so none was compared."], "caution": "Some of these results are doubtful; see the notes after them.", "values": {"formation_energy_eV_per_atom": -0.539, "energy_above_hull_meV_per_atom": 47, "cohesive_energy_eV_per_atom": 2.58, "band_gap_eV": 0.0, "states_at_fermi_level_per_eV_per_atom": 0.05, "unenhanced_sommerfeld_coefficient_mJ_per_K2_per_mol_of_atoms": 0.12, "density_g_per_cm3": 5.08, "volume_Å3_per_atom": 31.11, "magnetic_order": "none", "formation_energy_with_spin_orbit_eV_per_atom": -0.533, "band_gap_with_spin_orbit_eV": 0.0, "states_at_fermi_level_with_spin_orbit_per_eV_per_atom": 0.05, "dimensions_of_bonding": 2, "is_polar": false, "nearest_neighbours_Å": {"Ga–Br": 2.28, "Au–Br": 2.48}, "neighbours": {"Au": "4 Br (2 at 2.48 and 2 at 2.64 Å) [AuBr₄ square]", "Ga": "4 Br (2 at 2.28 and 2 at 2.43 Å) [GaBr₄ tetrahedron, angles 90 to 117°]", "Br1": "2 Au at 2.64 Å (163° apart)", "Br2": "1 Ga at 2.28 Å", "Br3": "1 Ga at 2.43 Å and 1 Au at 2.48 Å (Ga–Br–Au 109°)"}, "lowest_mixture_of_other_formulas": [{"formula": "GaBr3", "space_group": "P2_1/c", "share_of_atoms": 0.571, "formation_energy_eV_per_atom": -0.912, "structure_is_from": "the Materials Project"}, {"formula": "AuBr3", "space_group": "P2_1/c", "share_of_atoms": 0.381, "formation_energy_eV_per_atom": -0.172, "structure_is_from": "the Materials Project"}, {"formula": "Au", "share_of_atoms": 0.048}], "energy_above_that_mixture_meV_per_atom": 47}, "structure": {"cell": {"a": 9.412, "b": 10.575, "c": 10.431, "beta": 122.96}, "sites": [["Au", "4a", 0, 0, 0], ["Ga", "4e", 0, 0.4395, 0.25], ["Br", "4e", 0, 0.9636, 0.25], ["Br", "8f", -0.0338, 0.3276, 0.0489], ["Br", "8f", 0.2181, 0.398, 0.8502]], "relaxed_in": "r²SCAN+rVV10", "before_relaxation": {"source": "a calculated one from the Alexandria database", "space_group": "C2/c", "cell": {"a": 9.624, "b": 13.089, "c": 9.244, "beta": 117.92}, "sites": [["Au", "4a", 0, 0, 0], ["Ga", "4e", 0, 0.3741, 0.25], ["Br", "4e", 0, 0.9123, 0.25], ["Br", "8f", 0.0003, 0.2812, 0.0384], ["Br", "8f", 0.192, 0.4846, 0.8455]]}}, "notes_on_the_results": {"notes": ["DFT reaches this structure both by itself and after a learned potential has taken the relaxation's first steps. No distortion of lower symmetry was looked for, except any that an order of spins or orbitals brings, so the crystal may be unstable against one.", "The states at the Fermi level are averaged over about 0.1 eV. Its bands overlap so little that this average may be what gives it most of them, so they and the Sommerfeld coefficient are only rough.", "The crystal's relaxation moved far from the starting structure.", "Through its 4 Br, Au shares corners with 2 Au (Au–Br–Au 163°) and 2 Ga. Through its 4 Br, Ga shares corners with 2 Au.", "The strongest bonds, judged by their lengths, form layers, and the shortest contact between those is Br–Br at 3.50 Å.", "No lower state came from starting with parallel or opposed spins.", "It has no gap, as the valence and conduction bands overlap, by at least 0.06 eV.", "With spin–orbit coupling it has no gap, as the valence and conduction bands overlap by at least 0.06 eV. Without it there is none, as they overlap by at least 0.06 eV. The two overlaps come from different k-points, so a change in them needn't all be the coupling's.", "Its bands, in r²SCAN+rVV10, touch or overlap only slightly, and that functional can close a real gap."]}, "run_times": {"relaxation_and_ground_state": ["The learned potential PET-MAD, first guess at the structure, which DFT may not use (14 atoms): 19 s on 4 vCPUs (AMD EPYC).", "r²SCAN+rVV10 single point, 4 runs (14 atoms): from 12 s (45 k-points, light settings) to 24 s (24 k-points, spin-polarised) on 4 vCPUs, summing to 61 s.", "r²SCAN+rVV10 single point, 7 runs (spin-polarised): from 7 s (14 atoms, 3×3×3 k-mesh) to 20 s (28 atoms, 24 k-points, light settings) on 16 vCPUs (Intel Xeon), summing to 83 s.", "r²SCAN+rVV10 relaxation, 5 runs (14 atoms): from 8 s (3×3×3 k-mesh, 12 steps) to 29 s (100 k-points, 10 steps) on 16 vCPUs, summing to 84 s.", "r²SCAN+rVV10 single point with band energies, 3 runs (14 atoms, 63 k-points): from 8 s (bands at 10 k-points) to 14 s (bands at 80 k-points) on 16 vCPUs (Intel Xeon), summing to 33 s.", "r²SCAN+rVV10 single point with density of states (14 atoms, 45 k-points, 360-point k-mesh for the density of states): 11 s on 16 vCPUs (Intel Xeon).", "r²SCAN+rVV10+SOC single point with density of states (14 atoms, 45 k-points, 360-point k-mesh for the density of states): 29 s on 16 vCPUs (AMD EPYC).", "r²SCAN+rVV10+SOC single point with band energies (14 atoms, 45 k-points, bands at 9 k-points): 10 s on 16 vCPUs (AMD EPYC).", "Together these used 72 vCPU-minutes."]}}